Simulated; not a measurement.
{"formula": "GdVO3", "space_group": "Pnma", "property": "pair of antisites", "of": {"defect": "Gd and V on each other's sites", "charge": 0}, "method": {"name": "r²SCAN+U (U = 1 eV on V) supercell, relaxed in a fixed cell", "program": "dft", "known_error": "It wasn't checked against measurement; in seven tests a larger cell changed it by up to 0.34 eV, and may change it by more where the two atoms aren't neighbours or leave their sites."}, "notes": ["Only the neutral defect was calculated, though in a crystal with a gap a charged one may cost less.", "The remaining notes are on the crystal's structure and ground state.", "In our tests on oxides, the gap in r²SCAN with a U missed measured ones by 0.5 eV on average, and was about as often too wide as too narrow.", "r²SCAN+U can choose the wrong magnetic order, or give one to a crystal that really has none."], "values": {"energy_to_exchange_two_nearby_atoms_eV": null}, "structure": {"cell": {"a": 5.701, "b": 7.59, "c": 5.331}, "sites": [["Gd", "4c", 0.0675, 0.25, 0.4822], ["V", "4a", 0, 0, 0], ["O", "4c", 0.4626, 0.25, 0.6054], ["O", "8d", 0.1918, 0.5531, 0.6988]], "relaxed_in": "r²SCAN+U (U = 1 eV on V)", "starting_structure": "a calculated one from the Materials Project"}, "ground_state": {"method": "r²SCAN+U", "program": "dft", "energy_above_hull_meV_per_atom": 0, "magnetic_order": "ferrimagnetic"}, "notes_on_the_results": {"notes": ["Its energy isn't settled. The supercell's run with both atoms back on their own sites didn't finish, so it isn't known how much the crystal itself gains by distorting. It changes how the orbitals are filled over 5.1 Å away, so the supercell has left the crystal's state. In a supercell of 80 atoms that repeats every 10.7 Å, the calculation gave 3.05 eV for the exchange of Gd–V (3.11 Å). A lone swap's energy in this crystal may be very different, so nothing here counts as a value. A learned potential (PET-OMat) gave DFT its first guess."]}, "run_times": {"this_property": ["The learned potential PET-OMat, relaxations of a supercell with an antisite pair (80 atoms, 3 defect positions): 59 s on 16 vCPUs (AMD EPYC).", "r²SCAN+U relaxation in a fixed cell, 4 runs (80 atoms, 16 k-points, spin-polarised): from 14 min (8 steps) to 27 min (18 steps) on 16 vCPUs (AMD EPYC), summing to 73 min.", "r²SCAN+U single point, 9 runs (spin-polarised): from 22 s (20 atoms, 192 k-points) to 11 min (80 atoms, 16 k-points) on 16 vCPUs (AMD EPYC), summing to 61 min.", "r²SCAN+U single point (20 atoms, 64 k-points, spin-polarised): 32 s on 4 vCPUs (AMD EPYC).", "r²SCAN+U relaxation in a fixed cell, with its SCF unconverged (80 atoms, 16 k-points, spin-polarised): 51 min on 16 vCPUs (AMD EPYC).", "r²SCAN+U relaxation in a fixed cell, unfinished (80 atoms, 16 k-points, spin-polarised): 5.0 h on 32 vCPUs (AMD EPYC).", "Together these used 210 vCPU-hours.", "Its runs, timed or not, include those on the perfect crystal."]}}